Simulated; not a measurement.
{"formula": "SiC", "crystal": "3C-SiC", "space_group": "F-43m", "property": "how much a point defect lowers the lattice thermal conductivity", "of": {"defect": "Cr on C's site", "site": "4c (0.25, 0.25, 0.25)", "charge": 2, "unpaired_electrons": 2, "guest's_distance_from_that_site_in_r²SCAN_Å": 1.5, "masses_amu": {"Cr": 52.0, "C": 12.0}, "1e20_per_cm3_as_percent_of_the_atoms": 0.1}, "series": ["Defects on C's site in 3C-SiC, at a charge of +2, as scatterers of heat", "Cr on C's site in 3C-SiC, at each charge, as a scatterer of heat", "Cr on C's site in different crystals, at a charge of +2, as a scatterer of heat"], "method": {"programs": "VASP 6.6.1 for the forces, phono3py 4.13 for three-phonon scattering and the Boltzmann equation, FourPhonon 1.3 for four-phonon scattering, and our own scripts for the sum over the three lowest branches, isotope scattering (by Tamura's formula), relaxations, force constants and T-matrix", "steps": ["The defect's spin and starting structure were taken from a separate search of ours in VASP, among several structures. By that search's energies in r²SCAN, set against HSE06's band edges, this is its stable charge for Fermi levels from 0.31 to 0.76 eV above the valence-band top, in a gap of 2.23 eV.", "It was relaxed in r²SCAN in supercells of 64 and 216 sites, and from r²SCAN's structure in HSE06 and in PBEsol in 64, each at that method's own lattice constants, in a uniform background charge, with its spin held. Since one k-point can distort a defect in the small supercell, r²SCAN relaxed it there with 4 symmetric ones, and the force that one alone then leaves was taken out of the other two methods' relaxations. Its distances and stretching constants are given for the large supercell in r²SCAN, and for the small one in the other two. ", "In each of those, force constants were calculated for the guest and its first neighbours, and for any far-moved or spin-bearing atoms and their neighbours, by moves of ±0.02 Å, with symmetry used for equivalent atoms. In r²SCAN's small supercell that was done for the nearest 20 atoms, out to about the second neighbours, and every method takes the outer ones' part from there. HSE06 and PBEsol take the change from the small supercell to the large one from r²SCAN. Further out, to about 8 Å, the change in the force constants comes from the defect's strain and the pure crystal's third-order constants.", "Each phonon's rate of scattering is the T-matrix's, which holds to all orders for one defect in an endless crystal (after Mingo and others, 2010). It's averaged over the defect's orientations, multiplied by the concentration, and added to the phonon's other rates. A rate that is given for a frequency is a weighted mean over the phonons within about 12% of it, each scaled to it as the fourth power (or within about 20% and as the square, for the pure crystal's). So near a sharp resonance it can be far from the rate at that very frequency. Mass and bonds interfere, so their separate parts don't add up to the whole. A resonance here is a frequency at which one scattering channel's phase shift rises through an odd multiple of π/2, where that channel scatters as strongly as it can. It may be sharp or very broad, and is counted only if the shift goes on by at least 0.1π before it falls back. The shifts are found with the crystal's spectrum smoothed over about 0.2% of its highest frequency, so a resonance that needs a sharper feature of that spectrum, such as a flat band's edge, isn't counted. In 200 tests on coarser grids of frequencies and wavevectors, 96% gave the same result within 3%. In the others the lowest resonance moved by up to 60%, or was found on only one grid.", "The pure crystal was relaxed in each method, at 0 K and with no thermal expansion. HSE06's was relaxed in r²SCAN with the hybrid's change in the forces and stress added, as found in a supercell of 64 atoms.", "Its harmonic force constants come from moving each atom by ±0.02 Å, in r²SCAN in a supercell of 216 atoms. HSE06's and PBEsol's are those, plus the method's own difference from r²SCAN in 64 atoms. Each supercell has one k-point, away from Γ, and a cutoff of 420 eV. The dipoles' long-range part has VASP's Born charges in PBEsol, and the electronic permittivity in r²SCAN from our DFT code. It's multiplied by 1.02 in HSE06 and 0.92 in PBEsol, as fitted to their distant force constants.", "Its third- and fourth-order constants were fitted to the forces in small, randomly shaken supercells, in r²SCAN and in PBEsol. HSE06 has no fit of its own. It takes r²SCAN's, with the third order multiplied by 1.02, the ratio of the two methods' cubic forces in one shaken supercell.", "The conductivity is the lattice's alone, with three-phonon, four-phonon and natural isotope scattering, and is a mean over directions unless one is named. Relaxation times were summed over a mesh of 29,791 wavevectors, except in the three lowest branches, which our own script summed over 6,000 distinct ones that crowd towards Γ. There the three- and four-phonon rates are interpolated, with the three-phonon ones near Γ calculated on meshes two and four times as fine. For longer waves than were calculated, both are taken to fall as the square of the frequency. What the full solution of the Boltzmann equation adds to the relaxation times' result was taken from a mesh of 9,261 wavevectors, and the tunnelling between branches was added."], "known_error": "This method missed our pass mark against measurements at 300 K. For 11 impurities that give few free carriers, r²SCAN's added thermal resistivity is typically off by a factor of 1.6, either way, where the mark was 1.5. The worst three are off by 2.5 to 3, and the conductivity itself typically by 22%. Of 21 pairs of their samples that differ clearly, 15 are in the right order. A twelfth impurity gave no result. It's much worse for dopants that give free carriers. For five in Si, 3C-SiC and GaN, the measured added resistivity is typically four times r²SCAN's, and can be far more, probably because the carriers' own scattering is left out. So these values aren't those of a crystal with that many free carriers. The change in the force constants is cut off beyond the nearest atoms, in every method alike. Against r²SCAN's own forces for a frozen sound wave, on ten dopants, that put the bonds' part of the scattering off by about 10% in the middle of the acoustic band, and by a typical factor of 1.5 (2.7 at worst) at the lowest frequencies tested, either way. Against published calculations of 12 defects, r²SCAN's added resistivity is within 40% for nine. For three shallow dopants it's about two to four times smaller than theirs, which we haven't explained."}, "results": {"r²SCAN": {"mean_conductivity_at_300_K_without_free_carriers_W_per_m_K": {"pure": 477, "1e17 per cm³": 473, "1e18 per cm³": 445, "1e19 per cm³": 308, "1e20 per cm³": 118, "1e21 per cm³": 31.4}, "defects_per_cm3_that_lower_it_by": {"a tenth": 1.6e+18, "half": 2.2e+19}, "with_1e20_defects_per_cm3": {"fall_at_300_K_percent": 75, "added_thermal_resistivity_at_300_K_m_K_per_kW": 6.4, "conductivity_at_300_K_with_part_of_the_scattering_W_per_m_K": {"the change of mass alone": 263, "the change of the bonds alone": 133}, "other_conductivities_W_per_m_K": {"at 200 K": {"pure": 921, "with_defects": 150}, "at 400 K": {"pure": 317, "with_defects": 101}, "at 600 K": {"pure": 190, "with_defects": 79.8}, "with boundaries that limit free paths to 20 nm, at 300 K": {"pure": 37.9, "with_defects": 24.2}, "with boundaries that limit free paths to 100 nm, at 300 K": {"pure": 115, "with_defects": 43.1}, "with boundaries that limit free paths to 1000 nm, at 300 K": {"pure": 282, "with_defects": 61.1}}, "below_which_half_of_the_heat_is_carried_by_relaxation_times_at_300_K": {"frequency_THz": {"pure": 5.7}, "free_path_nm": {"pure": 470}}, "mean_scattering_rates_of_phonons_at_300_K_per_ns": {"2 THz": {"by_the_defects": 3.2, "by_their_mass_alone": 0.15, "by_their_bonds_alone": 1.8, "in_the_pure_crystal": 1.9}, "3 THz": {"by_the_defects": 360, "by_their_mass_alone": 0.88, "by_their_bonds_alone": 26, "in_the_pure_crystal": 9.2}, "4 THz": {"by_the_defects": 80, "by_their_mass_alone": 3.6, "by_their_bonds_alone": 310, "in_the_pure_crystal": 8.1}, "6 THz": {"by_the_defects": 200, "by_their_mass_alone": 44, "by_their_bonds_alone": 160, "in_the_pure_crystal": 25}, "8 THz": {"by_the_defects": 250, "by_their_mass_alone": 110, "by_their_bonds_alone": 220, "in_the_pure_crystal": 28}, "12 THz": {"by_the_defects": 200, "by_their_mass_alone": 42, "by_their_bonds_alone": 180, "in_the_pure_crystal": 100}}}, "lowest_resonance": {"frequency_THz": 2.9}, "the_guest's_neighbours": [{"to": "1 C", "distance_Å": 2.03, "stretching_constant_eV_per_Å2": 7.7}, {"to": "2 C", "distance_Å": 2.07, "stretching_constant_eV_per_Å2": 7.4}, {"to": "3 Si", "distance_Å": 2.23, "stretching_constant_eV_per_Å2": 12.8}, {"to": "1 Si", "distance_Å": 3.39, "stretching_constant_eV_per_Å2": -1.6}], "C's_neighbours_in_the_pure_crystal": [{"to": "4 Si", "distance_Å": 1.89, "stretching_constant_eV_per_Å2": 10.0}], "principal_stiffnesses_against_moving_that_atom_alone_eV_per_Å2": {"Cr": [12.6, 26.6, 29.3], "C in the pure crystal": [25.4, 25.4, 25.4]}}, "HSE06": {"no_result": "In r²SCAN, its distortion in the large supercell is much like that in the small one, but turned or mirrored. So the force constants that HSE06 takes from r²SCAN don't fit its own, and no values are given."}, "PBEsol": {"no_result": "In r²SCAN, its distortion in the large supercell is much like that in the small one, but turned or mirrored. So the force constants that PBEsol takes from r²SCAN don't fit its own, and no values are given."}}, "agreement": "Fewer than two methods gave a result, so there's nothing to compare.", "structure": {"host": {"cell_in_Å": {"r²SCAN": {"a": 4.354}, "HSE06": {"a": 4.344}, "PBEsol": {"a": 4.358}}, "sites_in_r²SCAN": [["Si", "4a", 0.0, 0.0, 0.0], ["C", "4c", 0.25, 0.25, 0.25]], "starting_structure": "a measured one from the Crystallography Open Database"}, "the_guest's_place_in_r²SCAN_as_fractions_of_the_cell": [0.452, 0.452, 0.444], "nearby_atoms_in_r²SCAN_in_Å_from_the_guest_with_x_along_a_and_y_in_the_plane_of_a_and_b": [["Cr", 0.0, 0.0, 0.0], ["C", 1.3, 1.3, -0.88], ["C", 1.3, -0.88, 1.34], ["C", -0.88, 1.3, 1.34], ["Si", 0.25, -2.19, 0.31], ["Si", -2.19, 0.25, 0.31], ["Si", 0.28, 0.28, -2.2], ["Si", 2.49, 0.2, 0.25], ["Si", 0.2, 2.48, 0.25], ["Si", 0.21, 0.21, 2.52]]}, "notes": {"on all the methods": ["These values are for this defect alone, spread at random, with no clusters or precipitates. The higher concentrations may be far more than the crystal can dissolve.", "A charged defect comes with free carriers or with other defects that balance its charge, and their own scattering is left out, as is any heat that carriers conduct. For a shallow dopant, the free carriers can scatter more than the dopant does.", "The charge's pull on the ions is included only within the supercell. In 16 tests in r²SCAN, carrying it on to 11 Å by Coulomb's law typically raised the added resistivity by about 10% (from −4 to +21%), so it's probably a little low here, unless other charges screen that pull. The rates at the lowest frequencies typically rose by half, and at most nearly threefold, while some others fell. In 56 more tests it moved the lowest resonance by over 10% in about a tenth, and at most by a factor of two.", "Scattering by the defect's spin, or by its hopping between equivalent distortions, is left out.", "In r²SCAN the guest has moved 1.5 Å off the site of the C that it replaces, so it isn't a plain substitution, and is more like an interstitial beside a vacancy.", "Spin–orbit coupling is left out.", "In r²SCAN, the added resistivity at 1e20 per cm³ changes by 8.9% without the finest mesh of wavevectors, by relaxation times, and by 1.9% if the second neighbours' own force constants come from the strain alone.", "In the small supercell, one k-point leaves a force of up to 0.24 eV/Å in r²SCAN on the structure that was relaxed with several. So the defect feels its periodic images strongly there, and the other methods' differences from r²SCAN are less sure.", "The pure crystal's own force constants and scattering rates were calculated once beforehand, in 93 core-hours, which the runs below leave out.", "VASP prints its BRMIX warning once in a charged cell's first, rough run, since that starts from neutral atoms' density. That one is harmless."], "on r²SCAN": ["One distortion of the atoms around the defect is nearly unstable, with 4.9% of its stiffness in the pure crystal. Small errors in the force constants then matter much, so these values are rough."]}, "run_times": ["r²SCAN relaxation in VASP, 6 runs (64 to 216 atoms): 556 to 6,012 s each on 32 vCPUs (AMD EPYC, Intel Xeon).", "r²SCAN relaxation in VASP (64 atoms): 747 s on 16 vCPUs (Intel Xeon).", "r²SCAN force constants in VASP, 5 runs (64 atoms): 2,339 to 10,459 s each on 16 vCPUs (AMD EPYC, Intel Xeon).", "the change in the force constants, and the supercell's stability, 14 runs: 1 to 3 s each on 4 vCPUs (AMD EPYC, Intel Xeon).", "r²SCAN force constants in VASP, 6 runs (216 atoms): 2,978 to 11,772 s each on 32 vCPUs (AMD EPYC, Intel Xeon).", "the T-matrix, and the Boltzmann equation in phono3py, 3 runs: 345 to 454 s each on 16 vCPUs (AMD EPYC, Intel Xeon).", "the scattering's phase shifts, for any resonances, 3 runs: 90 to 106 s each on 16 vCPUs (AMD EPYC).", "HSE06 relaxation in VASP, 6 runs (64 atoms): 2,199 to 3,651 s each on 16 vCPUs (AMD EPYC, Intel Xeon).", "HSE06 single point, with the orbitals' phases, in VASP (64 atoms): 1,573 s on 16 vCPUs (AMD EPYC).", "HSE06 force constants in VASP, 3 runs (64 atoms): 11,390 to 26,391 s each on 16 vCPUs (AMD EPYC, Intel Xeon).", "PBEsol relaxation in VASP, 3 runs (64 atoms): 65 to 524 s each on 16 vCPUs (AMD EPYC, Intel Xeon).", "PBEsol force constants in VASP, 2 runs (64 atoms): 294 to 1,255 s each on 16 vCPUs (AMD EPYC, Intel Xeon)."]}